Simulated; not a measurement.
{"formula": "MnF5", "space_group": "Pbcm", "property": "effective masses", "method": {"name": "r²SCAN+U+rVV10 without spin–orbit coupling or phonons, as the bare bands' conductivity masses, averaged over each edge's carriers at 300 K", "program": "The DFT code and BoltzTraP2 26.3.1"}, "notes": ["A carrier's mass is the harmonic mean over directions.", "The distance to the next band is the least at one k-point, among the states within 0.1 eV of the edge.", "A density-of-states mass is that of one band with both spins which would hold as many carriers.", "The moments are held in their order, which a real crystal may have lost at 300 K. Another order, even of nearly the same energy, can halve or double a heavy mass.", "These masses can depend strongly on the U, and with the same U two codes differed by a quarter in one of our tests. Real carriers in such a crystal may hop as small polarons, which are left out.", "Coordinates of k are in the reciprocal axes of the conventional cell.", "The remaining notes are on the crystal's structure and ground state.", "In our tests on five chlorides and bromides, the gap in r²SCAN with a U was up to 1.5 eV too narrow. We have tested no fluoride, whose gap may be several eV too narrow.", "r²SCAN+U+rVV10 can choose the wrong magnetic order, or give one to a crystal that really has none."], "caution": "Some of these results are doubtful; see the notes after them.", "structure": {"cell": {"a": 7.435, "b": 7.384, "c": 5.464}, "sites": [["Mn", "4d", 0.2407, 0.0893, 0.25], ["F", "4c", 0.1488, 0.25, 0], ["F", "4d", 0.0202, 0.0236, 0.25], ["F", "4d", 0.4191, 0.2348, 0.25], ["F", "8e", 0.3137, 0.5529, 0.5268]], "relaxed_in": "r²SCAN+U+rVV10 (U = 1.7 eV on Mn)", "starting_structure": "a guess, made by putting other elements into another crystal's structure, and relaxing or resizing it with learned potentials"}, "values": {"electron_mass_mₑ": 19, "electron_masses_by_direction_mₑ": {"along c": 10, "along a": 25, "along b": 41}, "electron_density_of_states_mass_mₑ": 9.5, "effective_density_of_conduction_states_at_300_K_per_cm3": 7.3e+20, "conduction_bottom_at": "zone-boundary point k = (0.5, 0, 0)", "distance_to_the_next_conduction_band_of_its_spin_eV": 0.0, "distance_to_the_conduction_bottom_of_the_other_spin_eV": 2.05, "hole_mass_mₑ": 4.4, "hole_masses_by_direction_mₑ": {"along c": 2.4, "along a": 6.5, "along b": 8.8}, "hole_density_of_states_mass_mₑ": 2.9, "effective_density_of_valence_states_at_300_K_per_cm3": 1.2e+20, "valence_top_at": "Γ", "distance_to_the_next_valence_band_of_its_spin_eV": 0.0, "distance_to_the_valence_top_of_the_other_spin_eV": 0.57}, "ground_state": {"method": "r²SCAN+U+rVV10", "program": "dft", "energy_above_hull_meV_per_atom": 58, "magnetic_order": "ferromagnetic"}, "notes_on_the_results": {"notes": ["The gap of these bands, 0.51 eV, is well under HSE06's, 2.22, but HSE06 can overstate the gaps of such compounds, so either may be the nearer.", "The real crystal may be a metal, without these band edges."], "on_the_method": {"known_error": "We have no test on magnets or on bands as narrow as its electrons' and holes', whose masses depend strongly on the functional and the U, and whose real carriers often hop as small polarons."}}, "run_times": {"this_property": ["r²SCAN+U+rVV10 single point with band energies, 6 runs (24 atoms, 128 k-points, spin-polarised): from 17 s (bands at 39 k-points) to 57 s (bands at 320 k-points) on 16 vCPUs (AMD EPYC), summing to 3.4 min.", "BoltzTraP2, band interpolation and Boltzmann transport (24 atoms, 8 bands, 196 irreducible k-points): 5 s on 4 vCPUs (AMD EPYC).", "Together these used 55 vCPU-minutes."]}}